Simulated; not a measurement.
{"formula": "Ca3Mg3Zn", "space_group": "P2_1/m", "property": "Bader charges", "method": {"name": "r²SCAN, with Bader's analysis of the density", "program": "our DFT code", "known_error": "In our tests on over 100 crystals, our DFT code's and VASP's mean charges of an element differed by 0.01 e in the median, and by about 0.3 e at most, in perchlorates, where our DFT code's match a calculation with all the electrons."}, "notes": ["Sites are numbered by element in the order of the structure's list, and are given only where an element's atoms differ by 0.05 e or more.", "A Bader charge is not an oxidation state: in a salt it's usually smaller, and in an alloy it also counts how the atoms share the space.", "Our own script averages the atoms' charges, and gives any maximum of the density on a bond between two like atoms of a non-metal or metalloid to those atoms.", "Electrons between the atoms, as in an electride, count as an atom's unless the density has a maximum there."], "values": {"mean_charges_e": {"Ca": 1.21, "Mg": -0.41, "Zn": -2.41}, "charges_of_unlike_sites_e": {"Ca1": 1.25, "Ca2": 1.27, "Ca3": 1.13, "Mg1": -1.26, "Mg2": -0.42, "Mg3": 0.44}, "mean_basin_volumes_Å3": {"Ca": 18.6, "Mg": 31.2, "Zn": 52.6}}, "structure": {"cell": {"a": 8.359, "b": 4.974, "c": 10.396, "beta": 110.96}, "sites": [["Ca", "2e", 0.0335, 0.25, 0.1782], ["Ca", "2e", 0.1742, 0.25, 0.6002], ["Ca", "2e", 0.4664, 0.25, 0.3814], ["Mg", "2e", 0.2433, 0.25, 0.9485], ["Mg", "2e", 0.6065, 0.25, 0.1297], ["Mg", "2e", 0.6499, 0.25, 0.8491], ["Zn", "2e", 0.8019, 0.25, 0.6311]], "relaxed_in": "r²SCAN", "starting_structure": "a calculated one from the Alexandria database"}, "ground_state": {"method": "r²SCAN", "program": "our DFT code", "energy_above_hull_meV_per_atom": 97, "magnetic_order": "none"}, "run_times": {"this_property": ["Our DFT code, r²SCAN single point with Bader charges (14 atoms, 240 k-points): 23 s on 16 vCPUs (AMD EPYC)."]}}